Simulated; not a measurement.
{"formula": "Sr2AgGa5", "space_group": "Cmcm", "property": "Bader charges", "method": {"name": "r²SCAN, with Bader's analysis of the density", "program": "our DFT code", "known_error": "In our tests on over 100 crystals, our DFT code's and VASP's mean charges of an element differed by 0.01 e in the median, and by about 0.3 e at most, in perchlorates, where our DFT code's match a calculation with all the electrons."}, "notes": ["Sites are numbered by element in the order of the structure's list, and are given only where an element's atoms differ by 0.05 e or more.", "A Bader charge is not an oxidation state: in a salt it's usually smaller, and in an alloy it also counts how the atoms share the space.", "Our own script averages the atoms' charges, and gives any maximum of the density on a bond between two like atoms of a non-metal or metalloid to those atoms.", "Electrons between the atoms, as in an electride, count as an atom's unless the density has a maximum there."], "structure": {"cell": {"a": 4.424, "b": 17.413, "c": 9.305}, "sites": [["Sr", "4a", 0, 0, 0], ["Sr", "4c", 0, 0.2027, 0.25], ["Ag", "4c", 0, 0.5595, 0.25], ["Ga", "4c", 0, 0.4093, 0.25], ["Ga", "8f", 0, 0.1885, 0.6083], ["Ga", "8f", 0, 0.3522, 0.515]], "relaxed_in": "r²SCAN", "starting_structure": "a calculated one from the Alexandria database"}, "values": {"mean_charges_e": {"Sr": 1.35, "Ag": -0.82, "Ga": -0.38}, "charges_of_unlike_sites_e": {"Sr1": 1.38, "Sr2": 1.32, "Ga1": -0.25, "Ga2": -0.37, "Ga3": -0.45}, "mean_basin_volumes_Å3": {"Sr": 19.3, "Ag": 29.3, "Ga": 22.2}}, "ground_state": {"method": "r²SCAN", "program": "our DFT code", "energy_above_hull_meV_per_atom": 56, "magnetic_order": "none"}, "run_times": {"this_property": ["Our DFT code, r²SCAN single point with Bader charges (16 atoms, 270 k-points): 29 s on 16 vCPUs (Intel Xeon)."]}}